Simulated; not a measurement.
{"step": "Mo(NH3)I2* → Mo(NH3)I* + I*", "face": "β-Mo₂N(001)", "about": "Part of a network of reactions for the thermal atomic layer deposition of Mo2N on itself. The slab was cut from the crystal at rev-vdW-DF2's lattice (a = 4.244, c = 7.987 Å), and is 10.3 Å thick, with its lowest 67% of atoms held and Mo and N outermost. In rev-vdW-DF2 it had the lowest surface energy of 12 endings with the film's own formula, of 8 low-index faces that aren't polar, each in its smallest cell. In rev-vdW-DF2's tests of this slab with Cl, CO and an adatom, a finer k-mesh than the energies' moved an energy of adsorption by up to 0.03 eV (1.3%), a wider cell (where the site was the same) by 0.01 eV (0.4%), and more held layers by 0.01 eV (0.6%), where the percentages are of those energies' mean size. In rev-vdW-DF2 3.5% of the bulk crystal's phonon modes are imaginary, down to 125i cm⁻¹, so it may distort, though this slab didn't. By that functional's static energies this ending would take up more N wherever the film is stable, so a lone fragment here binds to a face that would probably be partly covered. Vibrations are taken on a rigid slab, so by the reduced mass the stretch of a bond to one of its N, other than H's, can be a quarter or more too low. The film is taken to be this form of the crystal, though it may grow in another, or be amorphous.", "method": "Plane-wave PAW DFT in our DFT code. rev-vdW-DF2 made the structures and vibrations, from starts that learned potentials proposed, and r²SCAN+rVV10, optB88-vdW and RPBE are single points on those structures. optB88-vdW is close kin to rev-vdW-DF2, so their agreement shows little, and RPBE has no dispersion, so it binds large fragments too weakly. A star marks what is adsorbed. Each fragment is alone in its cell on a clean face, where a film that grows is crowded and rough. Energies are electronic, with no zero-point energy unless they say so. The slab is Mo72N36, with its lowest 72 atoms held, in a cell of 1.08 nm² by 27.5 Å, with a dipole correction. Its k-mesh is 2×2 shifted for structures and 3×3 shifted for energies, which are extrapolated from a Gaussian smearing of 0.2 eV. Each energy had a search for lower electronic states. rev-vdW-DF2's also tested for a magnet, and the other methods have spin only where it found one. Wavenumbers are with the slab held still, so by the reduced mass the stretch of a bond to one of its atoms is too low, by up to about half where that atom is much the lighter. Reactants and products are each at their lowest found, and apart, from runs that aren't among those timed here. Atoms count as bonded within 1.22 times the sum of their covalent radii plus 0.1 Å, and hollows of different stacking aren't told apart.", "search": "The learned potential PET-MAD began 18 scans and 40 guesses with the bonds half made, and refined the lowest, which it also tried at 24 other places. Another learned potential climbed from 32 copies of the lowest tops. DFT tried 4 of the lowest paths, and a lower one may exist. Moves between sites and conformers are taken to be faster than the step. One calculator jumped between all these structures, which is the likely cause of any warning on its trajectory's energy.", "known_errors": ["Against 15 barriers of small molecules on Ru, Rh, Ir and NiAl, derived from measurements (three are those of functionals that match molecular beams, one of them RPBE), the mean absolute error was 0.41 eV (46% of the mean size) in rev-vdW-DF2, 0.50 (55%) in r²SCAN+rVV10, 0.35 (39%) in optB88-vdW and 0.16 (18%) in RPBE. On average rev-vdW-DF2 put the 7 from the gas 0.56 eV (77%) too low, the 5 splittings on the surface 0.29 eV (31%) too low and the 3 recombinations 0.28 eV (22%) too high. In rev-vdW-DF2, 29 differences between them of over 0.2 eV (0.87 on average) were 58% off, and 86% had the right sign. So rev-vdW-DF2 missed our pass mark (0.2 eV and 25%, with differences under 50% off and 85% right in sign). RPBE met it. Trends between faces are barely tested. No measured case had a halogen, a precursor or a large ligand, or was on Mo or a silicide.", "In all 26 whole reactions that were checked against tabulated enthalpies (of metal halides, carbonyls and RuO₄), all four methods put the way from the gaseous precursor to the film too far uphill, by a mean 1.6 to 1.9 eV a molecule (47% to 57% of the mean size). Their spread doesn't show this error, and how it's shared among the steps is unknown.", "A random 162 steps were searched again on PET-MAD alone, about three times as hard and from another seed. In rev-vdW-DF2 its top was over 0.1 eV lower (about 14% of a typical barrier) in 24, and that much higher in 11. Only 10 of the lower ones were converged saddles that lead to the products, and those were at most 0.5 eV lower.", "As a test of the program alone, VASP made r²SCAN+rVV10 single points on the same structures for 1099 steps of smaller fragments without spin. Its barriers differed from our DFT code's by a mean 0.004 eV (0.6% of their mean size), and by at most 0.03."], "outcome": "The top is a saddle that was converged on DFT's forces, with a negative curvature along its mode. DFT relaxations from its two sides gave the structures before and after it. Those could stop at 0.05 eV/Å, so either may be a shelf and no true minimum. The saddle's mode hardly changes the reacting Mo–I distance, so it's mainly another motion, such as a turn, a slide or an approach to the slab.", "top_above_the_reactants_eV": {"rev-vdW-DF2": 0.01, "r²SCAN+rVV10": 0.02, "optB88-vdW": 0.02, "RPBE": 0.03, "range": "0.02 eV, of values near zero (0.01 eV without RPBE)"}, "reaction_energy_eV": {"rev-vdW-DF2": -0.28, "r²SCAN+rVV10": -0.22, "optB88-vdW": -0.21, "RPBE": -0.24, "range": "0.07 eV, 29% of their mean size (0.07 eV without RPBE)", "signs": "agree"}, "rates": {"about": "By transition-state theory, at kT/h over the highest in free energy of the top and the two sides, with no tunnelling, diffusion or count of equivalent paths. Where two fragments meet, a constant is per site, and is to be multiplied by both coverages. The adsorbate's atoms vibrate harmonically on a rigid slab, with imaginary modes and those under 50 cm⁻¹ raised to that, which understates the entropy of what is loosely bound.", "°C": [200, 300, 400], "forward": {"rev-vdW-DF2_zero_point_change_to_the_top_eV": -0.01, "rev-vdW-DF2_prefactor_over_the_top_at_300_°C_per_s": "3.1e+12", "log10_rate_constant_per_s": {"rev-vdW-DF2": [12.5, 12.5, 12.5], "r²SCAN+rVV10": [12.4, 12.4, 12.5], "optB88-vdW": [12.4, 12.4, 12.5], "RPBE": [12.2, 12.3, 12.3], "range": [0.3, 0.2, 0.2], "range_without_RPBE": [0.1, 0.1, 0.0]}}, "backward": {"rev-vdW-DF2_zero_point_change_to_the_top_eV": 0.01, "rev-vdW-DF2_prefactor_over_the_top_at_300_°C_per_s": "3.1e+11", "log10_rate_constant_per_s": {"rev-vdW-DF2": [8.3, 8.8, 9.2], "r²SCAN+rVV10": [8.9, 9.3, 9.7], "optB88-vdW": [9.0, 9.4, 9.7], "RPBE": [8.5, 9.0, 9.3], "range": [0.7, 0.6, 0.5], "range_without_RPBE": [0.7, 0.6, 0.5]}}}, "in_rev-vdW-DF2": {"apart": {"Mo(NH3)I2*": "Mo to 3 Mo and 1 N; I to 1 Mo; I to 2 Mo", "Mo(NH3)I*": "Mo to 5 Mo; I to 1 Mo", "I*": "I to 4 Mo"}, "along_the_path": {"before": {"eV_against_the_top_on_the_structures_mesh": -0.01, "parting_Mo1–I3_Å": 2.88, "bonded": "Mo to 3 Mo and 1 N; I to 2 Mo; I to 1 Mo"}, "top": {"eV_against_the_top_on_the_structures_mesh": 0.0, "parting_Mo1–I3_Å": 2.94, "bonded": "Mo to 3 Mo and 1 N; I to 2 Mo; I to 1 Mo"}, "after": {"eV_against_the_top_on_the_structures_mesh": -0.19, "parting_Mo1–I3_Å": 4.01, "bonded": "Mo to 3 Mo and 1 N; I to 2 Mo; I to 4 Mo"}}, "at_the_top": {"bonds_to_the_slab_Å": {"Mo1–N(s)": [2.08], "Mo1–Mo(s)": [2.26, 2.77, 3.19], "I2–Mo(s)": [2.92, 3.01], "I3–Mo(s)": [2.88]}, "own_bonds_Å": {"Mo1–I2": 2.89, "Mo1–I3": 2.94, "Mo1–N4": 2.29, "N4–H5": 1.03, "N4–H6": 1.03, "N4–H7": 1.03}, "bader_charge_e": -0.21, "bader_charges_e": {"Mo1": 0.65, "I2": -0.43, "I3": -0.5, "N4": -1.06, "H5": 0.38, "H6": 0.37, "H7": 0.38}, "work_function_eV": {"clean": 4.15, "with_it": 3.4}, "d_band_centre_of_the_bonded_atoms_when_clean_eV": -0.31, "largest_move_of_a_slab_atom_Å": 0.25, "wavenumbers_cm-1": "2 48 54 68 79 87 94 104 151 153 193 227 354 569 589 1181 1584 1589 3319 3424 3427", "structure_Å": "Mo1 0.00 0.00 1.57; I2 -2.76 -0.61 2.17; I3 2.81 0.05 2.44; N4 -0.35 1.39 3.36; H5 -1.26 1.85 3.29; H6 -0.28 0.96 4.28; H7 0.37 2.11 3.30; Mo(s) -0.65 1.11 -0.29; N(s) 1.00 -0.64 -0.14; Mo(s) 2.41 1.04 -0.23; Mo(s) -0.69 -2.00 -0.22; Mo(s) -3.58 -1.92 -0.30; Mo(s) -3.61 0.97 -0.25"}}, "doubts": ["Some of these results are doubtful; see the notes after them."], "notes_on_the_results": {"doubts": ["On a rigid slab the saddle has no imaginary mode, so its lowest one is left out of the rates."]}, "run_times": ["a search for a fragment's poses with the learned potential PET-MAD (115 atoms): 729 s on 16 vCPUs (Intel Xeon).", "a search for a step's saddles with the learned potential PET-MAD (115 atoms): 857 s on 16 vCPUs (Intel Xeon).", "rev-vdW-DF2 search for a saddle and its ends in our DFT code, with the learned potential PET-MAD choosing the steps, 2 runs (115 atoms): 2,539 to 5,944 s each on 16 vCPUs (AMD EPYC, Intel Xeon).", "rev-vdW-DF2 relaxation of a slab in our DFT code (108 atoms): 56 s on 16 vCPUs (AMD EPYC).", "rev-vdW-DF2 single point on a slab in our DFT code, with a search for lower electronic states, 3 runs (108 to 115 atoms): 31 to 1,487 s each on 16 vCPUs (AMD EPYC, Intel Xeon).", "r²SCAN+rVV10 single point on a slab in our DFT code, with a search for lower electronic states, 2 runs (108 to 115 atoms): 227 to 436 s each on 16 vCPUs (AMD EPYC, Intel Xeon).", "optB88-vdW single point on a slab in our DFT code, with a search for lower electronic states, 2 runs (108 to 115 atoms): 95 to 194 s each on 16 vCPUs (Intel Xeon).", "RPBE single point on a slab in our DFT code, with a search for lower electronic states, 2 runs (108 to 115 atoms): 122 to 132 s each on 16 vCPUs (Intel Xeon).", "searches for saddles and their ends with a learned potential, and not DFT (115 atoms): 21 s on one shared H100.", "rev-vdW-DF2 force constants of an adsorbate by finite differences in our DFT code, 2 runs (115 atoms): 457 to 1,234 s each on 16 vCPUs (Intel Xeon)."]}